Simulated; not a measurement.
{"formula": "SrRh2Ge2", "space_group": "I4/mmm", "property": "dilute substitutional solute", "of": {"solute": "Ni"}, "method": {"name": "r²SCAN supercell, relaxed in a fixed cell and corrected for its strain", "program": "dft", "known_error": "In pure non-magnetic metals, plain r²SCAN missed 22 measured heats of solution by 0.13 eV on average and up to 0.5, 32 changes of volume by 0.6 Å³ and up to 3.8, with transition metals' the worst, and 18 bindings with a vacancy by 0.07 eV and up to 0.2, and all three heats at saturation were 0.3 to 0.7 eV too high; no compound was checked."}, "notes": ["One atom of Ni took the place of one of Rh or Ge or Sr in a supercell of 50 atoms that repeats every 9.4 Å, and the atoms were relaxed in the fixed cell. Each of three unlike sites was calculated."], "caution": "Some of these results are doubtful; see the notes after them.", "structure": {"cell": {"a": 4.19, "c": 10.864}, "sites": [["Sr", "2a", 0, 0, 0], ["Rh", "4d", 0, 0.5, 0.25], ["Ge", "4e", 0, 0, 0.3664]], "relaxed_in": "r²SCAN", "starting_structure": "a calculated one from the Materials Project"}, "values": {"replaces": "Rh", "heat_of_solution_from_its_element_eV": -0.13, "chemical_potential_of_the_replaced_atom_for_that_heat_from_its_element_eV": -1.27, "heat_of_solution_at_saturation_eV": 0.31, "change_of_volume_Å3_per_solute_atom": -2.5}, "ground_state": {"method": "r²SCAN", "program": "dft", "energy_above_hull_meV_per_atom": 0, "magnetic_order": "none"}, "notes_on_the_results": {"notes": ["Its heat of solution on Rh is −0.13 eV, counted from ferromagnetic fcc Ni (space group Fm-3m), so dissolving it gives off heat. That is for the growth of the host that favours the solute most, with a chemical potential, counted from the element at 0 K, of −1.27 eV for Rh, in equilibrium with solid SrGe₂ from the Materials Project. The heat would be 0.46 eV on Ge and 1.69 eV on Sr, in the growth that favours each. So those differences needn't be site preferences. The Ni prefers the site of Rh to that of Ge by 1.94 eV where the host is grown poorest in Rh, the site of Ge to that of Rh by 0.35 eV where it is poorest in Ge, and the site of Rh to that of Sr by 1.67 eV where it is poorest in Sr. At saturation the heat on Rh is 0.31 eV, with chemical potentials, counted from the elements at 0 K, of −0.15 eV for Ni and −0.98 eV for Rh, in equilibrium with solid SrNi₂Ge₂ from the Materials Project. The higher the heat at saturation, the less dissolves.", "With the Ni on Rh, relaxing moves the nearest atoms: 4 Ge by 0.04 Å inwards. The Ni stays on the site, and as nearest neighbours has 4 Ge at 2.41 Å. By the cell's stress and the host's bulk modulus, each atom of Ni would shrink the crystal by 2.5 Å³, or 13% of a mean atom's volume. The Ni has next to no moment.", "On Ge the Ni would change the volume by −2.9 Å³, and has 1 Ge at 2.36 Å and 4 Rh at 2.60 Å. On Sr it would change the volume by −6.7 Å³, ends 1.50 Å off the site, and has 4 Ge at 2.51 Å, 2 Rh at 2.80 Å and 1 Sr at 2.82 Å.", "No site between the atoms was calculated. Each cell was relaxed again after the Ni had been pushed 0.3 Å off its place, so that no symmetry could hold it. That lowered the cell's energy by 0.86 eV for the lone Ni on Sr, and the results above are for that form. A lower form may still have been missed. Zero-point motion and the entropy of vibrations are left out."]}, "run_times": {"this_property": ["Choice of a supercell: 2 s on 16 vCPUs (Intel Xeon).", "r²SCAN single point, 11 runs: from 27 s (5 atoms, 1,680 k-points) to 11 min (50 atoms, 168 k-points, spin-polarised) on 16 vCPUs (AMD EPYC), summing to 32 min.", "r²SCAN relaxation in a fixed cell, 18 runs (50 atoms, 18 k-points): from 32 s (4 steps) to 6.3 min (spin-polarised, 13 steps) on 16 vCPUs (AMD EPYC), summing to 45 min.", "Together these used 21 vCPU-hours.", "Its runs, timed or not, include those on the perfect crystal, but not any shared ones behind its elements' energies and its competing phases."]}}